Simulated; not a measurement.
{"formula": "Ti4Sn2CN", "space_group": "P-3m1", "property": "optical response and colour of a metal", "method": {"name": "r²SCAN", "program": "dft", "known_error": "In our tests on 21 metals, its reflectance near 633 nm missed the measured one by 4 percentage points in the median, but by 19 to 28 in copper, TiN and AuAl₂, and in an earlier test by 38 in VN."}, "notes": ["The spectrum is that of independent particles, without local fields or spin–orbit coupling. The free electrons' damping isn't calculated, but taken as 0.1 eV. The transitions between bands are smeared by 0.1 eV, and their lifetimes, which would smooth peaks and dips, are left out.", "A reflectance is a flat surface's at normal incidence, and the colour is that of its mirror reflection in daylight. They and ε are means over polarisations. The film is free-standing and has that mean ε, and the sunlight is AM1.5G. The sphere is far smaller than the wavelength, and a value for a range is a mean over photon energy. The dip is the lowest clear local minimum from 390 to 750 nm, and its place is only rough.", "The lowest plasmon is taken as the first energy at which ε₁ rises through zero with an ε₂ under 2, or under 5 if that zero is sharp. The strongest peak of energy loss can lie far higher. Over 8 eV ε₁ often grazes zero, so the plasmon can be many eV wide, and another zero could have counted. Its energy hasn't been tested against measurement."], "values": {"unscreened_plasma_energy_of_free_electrons_eV": 4.37, "least_unscreened_plasma_energy_over_polarisations_eV": 2.23, "polarisation_of_plasmon_and_onset": "across c", "lowest_plasmon_eV": 15.87, "interband_onset_eV": null, "reflectance_percent": {"450 nm": 46, "550 nm": 52, "633 nm": 50, "650 nm": 49}, "permittivity_at_633_nm": {"ε1": 4.1, "ε2": 19}, "dip_in_reflectance": {"wavelength_nm": 390, "reflectance_percent": 42}, "interband_ε2": {"0.5 eV": 56, "0.75 eV": 40, "1 eV": 23, "1.25 eV": 19, "1.5 eV": 19, "2 eV": 19, "3 eV": 13, "5 eV": 10}, "colour_CIELAB": {"L*": 76, "a*": -1, "b*": 4, "C*": 4}, "sunlight_absorbed_by_an_opaque_piece_percent": 45, "daylight_through_a_10_nm_film_percent": 25, "width_of_hyperbolic_range_eV": 0.0, "absorption_of_a_small_sphere_in_water_um2_per_um3": {"400 to 700 nm": 15, "700 to 1350 nm": 6.6}, "mean_interband_ε2_from_800_to_2500_nm": 29}, "structure": {"cell": {"a": 3.16, "c": 13.562}, "sites": [["Ti", "2d", "1/3", "2/3", 0.0822], ["Ti", "2d", "1/3", "2/3", 0.4227], ["Sn", "2d", "1/3", "2/3", 0.7475], ["C", "1a", 0, 0, 0], ["N", "1b", 0, 0, 0.5]], "relaxed_in": "r²SCAN", "starting_structure": "a calculated one, made by putting other elements into a structure from the Materials Project or the Crystallography Open Database and relaxing it with the learned potential PET-OMat"}, "ground_state": {"method": "r²SCAN", "program": "dft", "energy_above_hull_meV_per_atom": 5, "magnetic_order": "none"}, "notes_on_the_results": {"notes": ["The free electrons' plasma energy is 4.37 eV (5.1 across c and 2.2 along c). The plasmon is given for light polarised across c, where the crystal conducts best. That polarisation's ε₁ first rises through zero at 1.49 eV, but with an ε₂ of 19 that is too damped to count as a plasmon. The lowest zero that is sharp, or has little loss, is the plasmon at 15.87 eV.", "Up to 8 eV, the mean ε₂ of the transitions between bands has a local peak of 16 at 4.2 eV. For light polarised across c, the ε₂ of the transitions between bands is already over 1 at 0.3 eV, the lowest energy that is looked at, so no onset is given. A clear window, in which it stays under 1 just above the plasmon, is looked for only where the plasmon lies under 5 eV.", "At 633 nm, depending on the polarisation, it reflects 52% across c and 45% along c, a contrast of 7 points.", "The absorption of a small sphere of it in water has no strong, clear peak between 0.5 and 5 eV, but rises to 49 μm² per μm³ by 5 eV. The sphere's plasmon needs ε₁ near −3.5 and a small ε₂.", "From 4.80 eV to 5.31 eV, ε₁ is negative for one polarisation and positive for another, and that is the widest of several such stretches. But to count as hyperbolic it has to be larger in size than ε₂ in both, and no such range is 0.05 eV wide. Within that stretch it comes nearest at 4.96 eV, where ε is −3.8 + 9.5i across c and 3.8 + 12i along c."]}, "run_times": {"this_property": ["r²SCAN single point with independent-particle optics (8 atoms, 784 k-points, 101 bands, k·p interpolation between the k-points): 70 s on 4 vCPUs (AMD EPYC)."]}}